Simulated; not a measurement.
{"formula": "CoRh2Se2", "space_group": "Ibam", "property": "band gap", "method": {"name": "HSE06, without phonons or spin–orbit coupling", "program": "dft", "known_error": "In our tests HSE06 left no gap in two magnets that are measured to have one of about 1 eV or more."}, "notes": ["The calculation keeps the crystal's symmetry, so it could miss a gap that needs orbitals or charges to order, or atoms to pair.", "The remaining notes are on the crystal's structure and ground state.", "r²SCAN can give a metal moments that are too large, or that the real one lacks, and can choose the wrong order.", "r²SCAN puts the magnetic metals Cr, Fe and Co too low in energy beside many of their compounds, so this crystal's energy above the hull may be too high."], "caution": "Some of these results are doubtful; see the notes after them.", "values": {"band_gap_eV": 0.0}, "structure": {"cell": {"a": 5.878, "b": 10.387, "c": 4.912}, "sites": [["Co", "4a", 0, 0, 0.25], ["Rh", "8j", 0.1251, 0.3874, 0], ["Se", "8j", 0.2228, 0.1479, 0]], "relaxed_in": "r²SCAN", "starting_structure": "a calculated one from the Alexandria database"}, "ground_state": {"method": "r²SCAN", "program": "dft", "energy_above_hull_meV_per_atom": 153, "band_gap_eV": 0.0, "magnetic_order": "antiferromagnetic"}, "notes_on_the_results": {"notes": ["HSE06's state is the lower of two that were found with the d or f orbitals filled differently, by 9 meV per atom."]}, "run_times": {"this_property": ["HSE06 single point with band energies, 2 runs (20 atoms, 64 k-points, bands at 9 k-points, spin-polarised): 72 s to 2.6 min each on 32 vCPUs (AMD EPYC).", "PBEsol+U single point, 2 runs (20 atoms, 8 k-points, spin-polarised): 13 s each on 4 vCPUs (AMD EPYC).", "PBEsol+U search for the lowest filling of the orbitals (20 atoms, 8 k-points, spin-polarised, light settings): 18 min on 4 vCPUs (AMD EPYC).", "PBEsol+U single point, 4 runs (20 atoms, 8 k-points, spin-polarised): 40 s to 3.3 min each on 4 vCPUs (AMD EPYC), summing to 7.0 min.", "Together these used 3.7 vCPU-hours."]}}